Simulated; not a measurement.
{"formula": "C6H6N4O", "space_group": "P2_1/c", "property": "band gap", "method": {"name": "HSE06, without phonons or spin–orbit coupling, but for the values that name the coupling", "program": "dft", "known_error": ""}, "notes": ["Coordinates of k are in the reciprocal axes of the conventional cell."], "values": {"band_gap_eV": 2.91, "gap_type": "direct", "valence_top_at": "zone-boundary point k = (0.5, 0, 0)", "conduction_bottom_at": "zone-boundary point k = (0.5, 0, 0)", "least_direct_gap_eV": 2.91, "band_gap_with_spin_orbit_eV": 2.91}, "structure": {"cell": {"a": 4.628, "b": 17.034, "c": 8.613, "beta": 90.99}, "sites": [["C", "4e", 0.0144, 0.1981, 0.2633], ["C", "4e", 0.1584, 0.1466, 0.878], ["C", "4e", 0.24, 0.2129, 0.3713], ["C", "4e", 0.2922, 0.0689, 0.9152], ["C", "4e", 0.297, 0.0735, 0.3994], ["C", "4e", 0.3753, 0.151, 0.4454], ["H", "4e", 0.2096, 0.025, 0.8339], ["H", "4e", 0.2232, 0.0525, 0.0317], ["H", "4e", 0.3282, 0.61, 0.8932], ["H", "4e", 0.3598, 0.7111, 0.9011], ["H", "4e", 0.527, 0.071, 0.9139], ["H", "4e", 0.453, 0.7004, 0.5798], ["O", "4e", 0.0942, 0.6542, 0.666], ["N", "4e", 0.1708, 0.6821, 0.324], ["N", "4e", 0.2383, 0.0101, 0.3633], ["N", "4e", 0.3319, 0.2103, 0.9007], ["N", "4e", 0.4134, 0.658, 0.9462]], "relaxed_in": "r²SCAN+rVV10", "starting_structure": "a measured one from the Crystallography Open Database"}, "ground_state": {"method": "r²SCAN+rVV10", "program": "dft", "energy_above_hull_meV_per_atom": 262, "band_gap_eV": 2.16, "magnetic_order": "none"}, "notes_on_the_results": {"notes": ["Spin–orbit coupling doesn't change the gap in r²SCAN on this structure, and so is taken not to change HSE06's.", "The remaining notes are on the crystal's structure and ground state.", "Its volume ends 7% smaller than in the measured structure from which it began. The calculation leaves out thermal and zero-point expansion."]}, "run_times": {"this_property": ["HSE06 single point with band energies (68 atoms, 18 k-points, bands at 6 k-points): 65 s on 32 vCPUs (Intel Xeon).", "r²SCAN single point, 2 runs (68 atoms): 12 s (16 k-points) and 12 s (64 k-points) on 16 vCPUs.", "r²SCAN single point with band energies, 2 runs (68 atoms, 16 k-points): 30 s (bands at 42 k-points) and 34 s (bands at 24 k-points) on 16 vCPUs.", "r²SCAN+SOC single point with band energies (68 atoms, 16 k-points, with a search for the band edges over many further k-points): 35 s on 16 vCPUs (Intel Xeon).", "Together these used 67 vCPU-minutes.", "Of these, the runs added for a study of the band edges with spin–orbit coupling (methods run: r²SCAN, r²SCAN+SOC) used 33 vCPU-minutes.", "A calculation may also rest on runs that weren't added for it."]}}